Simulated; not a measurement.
{"material": "amorphous Ga₅₃Zn₃₃W₁₄ oxide", "nominal_atomic_percent": {"Ga": 20.83, "O": 60.71, "W": 5.5, "Zn": 12.97}, "how_its_cells_were_made": "The learned potential PET-MAD-S 1.6 cooled 6 melts of about 99 atoms (starting temperature 2900 to 3100 K) at 63 to 69 K/ps, with its pressure corrected to DFT's, to 45% of their starting temperature, and then to 300 K in a few ps. VASP, in r²SCAN+rVV10 without spin, then relaxed each glass's atoms and volume at 0 K. Springs kept the hot anions from pairing. So fast a quench leaves more disorder than a real glass has, and the composition may really crystallise or unmix.", "cells": 6, "density": {"method": "The volume that VASP's r²SCAN+rVV10 gave after the learned potential's quench.", "known_error": "It was 4% from the measured density (root mean square) in 45 oxide glasses and dense films.", "g_per_cm3": 5.61}, "thermal_conductivity": {"method": "Calculated by the harmonic theory of Allen and Feldman, in r²SCAN+rVV10 without spin, by our plane-wave PAW DFT code. That relaxed each cell's atoms again at its volume, to 0.003 eV/Å, and found its force constants by perturbation theory, at 500 eV and Γ. They were interpolated to 4×4×4 wavevectors, with the long-ranged forces of the Born charges. A mode's diffusivity sums its couplings to the others by the heat flux, and we gave that sum's delta function a Gaussian's standard deviation of 1 to 1.1 meV, which is four spacings of the lower half of the modes. The modes have Bose–Einstein statistics, and the structure is frozen at every temperature. Anharmonicity, the long free paths of sound waves, any electrons' heat and a film's interfaces are left out.", "known_error": "It usually reads low, and it failed its check on films. For about 55 bulk oxide glasses at room temperature, it gave a median 0.8 of the measured value, and 0.65 to 1.1 for eight in ten. About a quarter of those were measured as diffusivities, which we multiplied by our own heat capacities. For 19 oxide and nitride films the median was 0.8 too, but that range was 0.5 to 1.6, and it predicted the changes between one laboratory's films no better than assuming none. In–Zn and In–Ga–Zn oxides read 0.45 to 0.75, and no oxide of Hf or Zr could be checked. Other temperatures are nearly unchecked, and the cold values can be much lower still, as Si₃N₄'s was at 100 K.", "numerical_tests": "In tests on three to fourteen oxide cells each, other k-points, a higher cutoff or HSE06 moved the value at 300 K by under 2%. Twice the atoms moved Al₂O₃'s by 2%, and SiO₂'s by −1 ± 8%. VASP's force constants, with our own sum, agreed within 3% in two cells.", "at_300_k_w_per_m_k": 0.715, "its_standard_error_over_the_cells": 0.02, "by_cell_at_300_k_w_per_m_k": {"1": 0.728, "2": 0.685, "3": 0.741, "4": 0.659, "5": 0.681, "6": 0.796}, "thermal_diffusivity_at_300_k_mm2_per_s": 0.29, "by_temperature_w_per_m_k": {"100 K": 0.421, "150 K": 0.544, "200 K": 0.623, "250 K": 0.677, "300 K": 0.715, "400 K": 0.763, "500 K": 0.79, "600 K": 0.806}}, "minimum_thermal_conductivity": {"method": "Cahill and Pohl's formula, for comparison, with the speeds of sound from Voigt's averages of VASP's r²SCAN+rVV10 elastic constants. For those a learned potential proposed how the ions follow a strain.", "known_error": "For about 75 oxides and nitrides, the value at 300 K was a median 1.0 times the measured one, and 0.7 to 1.6 for eight in ten. Such cells' Young's moduli average about a fifth under the measured ones, so the speeds are probably a tenth low.", "longitudinal_and_transverse_speeds_km_per_s": [4.48, 2.38], "at_300_k_w_per_m_k": 0.86, "at_high_temperature_w_per_m_k": 0.95}, "thermodynamics": {"method": "Our harmonic sums over the same r²SCAN+rVV10 modes of our DFT code, at constant volume.", "known_error": "They weren't checked against measurements. They leave out anharmonicity, expansion, the glass transition and the configurational entropy.", "heat_capacity_j_per_g_k": {"100 K": 0.199, "150 K": 0.286, "200 K": 0.352, "250 K": 0.402, "300 K": 0.439, "400 K": 0.488, "500 K": 0.517, "600 K": 0.535}, "vibrational_entropy_at_300_k_j_per_k_and_mole_of_atoms": 21.1, "zero_point_energy_mev_per_atom": 68.6}, "vibrations": {"method": "Our sums over the same harmonic r²SCAN+rVV10 modes and Allen–Feldman diffusivities of our DFT code, with the cells pooled. A participation ratio is 1 where all atoms share a mode's energy equally.", "known_error": "They weren't checked against measurements. In four cells of various glasses, VASP's wavenumbers agreed within about 5 cm⁻¹ (root mean square). So small a cell describes the lowest band poorly, and overstates a localised mode's participation ratio.", "columns": ["per cent of the modes", "their mean diffusivity in mm²/s", "per cent of the conductivity at 300 K", "their mean participation ratio at Γ", "per cent of the infrared intensity at Γ, by the Born charges of every cell"], "by_wavenumber_per_cm": {"0 to 100": [11.2, 0.491, 24.8, 0.28, 1.3], "100 to 200": [20.7, 0.365, 33.2, 0.38, 4.7], "200 to 300": [16.7, 0.298, 20.4, 0.41, 10.0], "300 to 400": [13.0, 0.184, 8.8, 0.32, 11.6], "400 to 500": [8.9, 0.134, 3.8, 0.17, 15.9], "500 to 600": [9.0, 0.163, 3.9, 0.16, 17.5], "600 to 700": [7.7, 0.164, 2.7, 0.14, 16.9], "700 to 800": [7.0, 0.139, 1.7, 0.12, 9.7], "800 to 900": [3.6, 0.14, 0.7, 0.08, 8.9], "900 to 1000": [1.9, 0.044, 0.1, 0.05, 3.1], "1000 to 1100": [0.3, 0.006, 0.0, 0.02, 0.4]}}, "dielectric_response": {"method": "Perturbation theory in r²SCAN+rVV10 by our DFT code, on a shifted 2×2×2 mesh, with the ions' part from the harmonic modes at Γ. One soft mode can dominate that part in a cell, so these are medians over every cell.", "known_error": "These weren't themselves checked against measurements. In 356 oxide cells both constants were a median 2% above those of a method in VASP, whose static constant erred by about 25% against measured oxides. That one was 1.6 to 1.8 times too high for five of nine films with much La or Zr, and only 0.4 to 0.6 of the four highest measured constants, those of Nb₂O₅, SrTa₂O₆, LaLuO₃ and a bismuth borate.", "electronic_dielectric_constant": 3.7, "static_dielectric_constant": 12.4, "mean_born_charges_e": {"Ga": 2.98, "O": -1.96, "W": 5.15, "Zn": 2.22}}, "run_times": ["r²SCAN+rVV10 relaxation, perturbation theory with a field and Allen–Feldman sums in our DFT code, 6 runs (96 to 101 atoms): 516 to 648 s each on 16 vCPUs (AMD EPYC)."]}